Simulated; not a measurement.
{"series": "Responses to fields and strains: Zn0.67Mg0.33O with 4 X on cation sites and 2 cation vacancies, in a cell of 48 formula units, stress-free", "what_changes": "the element X", "about": "These values are gathered from the members' own records, and the series may have further members that aren't given here. A pair of members is compared in the methods that have both. The methods disagree on it if two put it in opposite orders, each by more than any stated margin, and it's otherwise too close to tell if one is within that margin. Signs are counted likewise. A percentage is null where the mean size is within the margin. Agreement between methods doesn't show that they're right.", "quantities": [{"quantity": "the wurtzite phase's static permittivity along c", "methods_and_checks": ["DFT, for one domain at 0 K, from structures that the learned potential PET-MAD proposed. Each functional has its own relaxations. Against measurements, the static permittivity of stress-free cells in r²SCAN+rVV10 had errors of +12 to +18% (2 values) in ZnO and its alloys."], "members": [{"member": "Al", "r²SCAN+rVV10": 8.81, "r²SCAN": 8.78, "PBEsol": 9.48, "LDA": 9.05, "HSE06": 8.49}, {"member": "Ga", "r²SCAN+rVV10": 9.17, "r²SCAN": 9.08, "PBEsol": 9.88, "LDA": 9.48, "HSE06": 8.69}, {"member": "In", "r²SCAN+rVV10": 11.9, "r²SCAN": 11.4, "PBEsol": 12.04, "LDA": 11.67, "HSE06": 11.11}, {"member": "Sc", "r²SCAN+rVV10": 13.09, "r²SCAN": 11.4, "PBEsol": 12.34, "LDA": 13.19, "HSE06": 10.63}, {"member": "Y", "r²SCAN+rVV10": 10.38, "r²SCAN": 10.56, "PBEsol": 11.27, "LDA": 10.62, "HSE06": 10.57}, {"member": "La", "r²SCAN+rVV10": 11.48, "r²SCAN": 11.97, "PBEsol": 12.7, "LDA": 11.64, "HSE06": 11.14}], "agreement": {"margin": 0.05, "all methods": {"on_each_member's_sign": {"agree": 6, "disagree": 0}, "on_each_pair's_order": {"agree": 12, "disagree": 3}}, "r²SCAN against r²SCAN+rVV10": {"on_each_member's_sign": {"agree": 6, "disagree": 0}, "on_each_pair's_order": {"agree": 12, "disagree": 2, "too_close_to_tell": 1}, "mean_difference": -0.273, "mean_absolute_difference_as_percent_of_the_mean_size": 4.6, "mean_absolute_difference_in_changes_between_members_as_percent_of_their_mean_size": 42.4}, "PBEsol against r²SCAN+rVV10": {"on_each_member's_sign": {"agree": 6, "disagree": 0}, "on_each_pair's_order": {"agree": 13, "disagree": 2}, "mean_difference": 0.48, "mean_absolute_difference_as_percent_of_the_mean_size": 6.8, "mean_absolute_difference_in_changes_between_members_as_percent_of_their_mean_size": 39.6}, "LDA against r²SCAN+rVV10": {"on_each_member's_sign": {"agree": 6, "disagree": 0}, "on_each_pair's_order": {"agree": 14, "disagree": 0, "too_close_to_tell": 1}, "mean_difference": 0.137, "mean_absolute_difference_as_percent_of_the_mean_size": 2.0, "mean_absolute_difference_in_changes_between_members_as_percent_of_their_mean_size": 10.4}, "HSE06 against r²SCAN+rVV10": {"on_each_member's_sign": {"agree": 6, "disagree": 0}, "on_each_pair's_order": {"agree": 12, "disagree": 2, "too_close_to_tell": 1}, "mean_difference": -0.7, "mean_absolute_difference_as_percent_of_the_mean_size": 7.1, "mean_absolute_difference_in_changes_between_members_as_percent_of_their_mean_size": 48.2}}}, {"quantity": "the wurtzite phase's e33, in C/m²", "methods_and_checks": ["DFT, for one domain at 0 K, from structures that the learned potential PET-MAD proposed. Each functional has its own relaxations. Against measurements, the constants e of stress-free cells in r²SCAN+rVV10 had errors of +9 to +43% (3 values) in ZnO and its alloys."], "members": [{"member": "Al", "r²SCAN+rVV10": 1.77, "r²SCAN": 1.64, "PBEsol": 1.66, "LDA": 1.78, "HSE06": 1.52}, {"member": "Ga", "r²SCAN+rVV10": 1.85, "r²SCAN": 1.69, "PBEsol": 1.71, "LDA": 1.86, "HSE06": 1.55}, {"member": "In", "r²SCAN+rVV10": 2.57, "r²SCAN": 2.37, "PBEsol": 2.32, "LDA": 2.49, "HSE06": 2.29}, {"member": "Sc", "r²SCAN+rVV10": 2.55, "r²SCAN": 2.11, "PBEsol": 2.1, "LDA": 2.33, "HSE06": 1.92}, {"member": "Y", "r²SCAN+rVV10": 1.62, "r²SCAN": 1.52, "PBEsol": 1.52, "LDA": 1.66, "HSE06": 1.4}, {"member": "La", "r²SCAN+rVV10": 1.5, "r²SCAN": 1.63, "PBEsol": 1.64, "LDA": 1.48, "HSE06": 1.25}], "agreement": {"margin": 0.015, "all methods": {"on_each_member's_sign": {"agree": 6, "disagree": 0}, "on_each_pair's_order": {"agree": 13, "disagree": 1, "too_close_to_tell": 1}}, "r²SCAN against r²SCAN+rVV10": {"on_each_member's_sign": {"agree": 6, "disagree": 0}, "on_each_pair's_order": {"agree": 13, "disagree": 1, "too_close_to_tell": 1}, "mean_difference": -0.15, "mean_absolute_difference_as_percent_of_the_mean_size": 9.8, "mean_absolute_difference_in_changes_between_members_as_percent_of_their_mean_size": 38.7}, "PBEsol against r²SCAN+rVV10": {"on_each_member's_sign": {"agree": 6, "disagree": 0}, "on_each_pair's_order": {"agree": 14, "disagree": 1}, "mean_difference": -0.152, "mean_absolute_difference_as_percent_of_the_mean_size": 10.0, "mean_absolute_difference_in_changes_between_members_as_percent_of_their_mean_size": 41.7}, "LDA against r²SCAN+rVV10": {"on_each_member's_sign": {"agree": 6, "disagree": 0}, "on_each_pair's_order": {"agree": 15, "disagree": 0}, "mean_difference": -0.0433, "mean_absolute_difference_as_percent_of_the_mean_size": 3.2, "mean_absolute_difference_in_changes_between_members_as_percent_of_their_mean_size": 19.5}, "HSE06 against r²SCAN+rVV10": {"on_each_member's_sign": {"agree": 6, "disagree": 0}, "on_each_pair's_order": {"agree": 15, "disagree": 0}, "mean_difference": -0.322, "mean_absolute_difference_as_percent_of_the_mean_size": 16.3, "mean_absolute_difference_in_changes_between_members_as_percent_of_their_mean_size": 27.1}}}, {"quantity": "the wurtzite phase's d33 with its plane clamped, in pm/V", "methods_and_checks": ["DFT, for one domain at 0 K, from structures that the learned potential PET-MAD proposed. Each functional has its own relaxations. Against measurements, the constants d of stress-free cells in r²SCAN+rVV10 had errors of +71 to +122% (2 values) in ZnO and its alloys."], "members": [{"member": "Al", "r²SCAN+rVV10": 11.85, "r²SCAN": 10.56, "PBEsol": 11.22, "LDA": 11.48, "HSE06": 9.48}, {"member": "Ga", "r²SCAN+rVV10": 12.8, "r²SCAN": 11.2, "PBEsol": 11.93, "LDA": 12.36, "HSE06": 9.86}, {"member": "In", "r²SCAN+rVV10": 26.24, "r²SCAN": 22.67, "PBEsol": 22.52, "LDA": 23.34, "HSE06": 21.12}, {"member": "Sc", "note": "Its own record lists a doubt. The wurtzite phase's softest strain has a modulus of 20 GPa in r²SCAN+rVV10, 36 GPa in r²SCAN, 34 GPa in PBEsol, 24 GPa in LDA and 40 GPa in HSE06, so the constants d that involve it are uncertain.", "r²SCAN+rVV10": 26.32, "r²SCAN": 17.5, "PBEsol": 18.3, "LDA": 21.68, "HSE06": 14.69}, {"member": "Y", "r²SCAN+rVV10": 9.89, "r²SCAN": 9.24, "PBEsol": 9.68, "LDA": 9.87, "HSE06": 8.5}, {"member": "La", "r²SCAN+rVV10": 8.98, "r²SCAN": 10.73, "PBEsol": 11.79, "LDA": 8.54, "HSE06": 7.73}], "agreement": {"margin": 0.05, "all methods": {"on_each_member's_sign": {"agree": 6, "disagree": 0}, "on_each_pair's_order": {"agree": 12, "disagree": 3}}, "r²SCAN against r²SCAN+rVV10": {"on_each_member's_sign": {"agree": 6, "disagree": 0}, "on_each_pair's_order": {"agree": 12, "disagree": 3}, "mean_difference": -2.36, "mean_absolute_difference_as_percent_of_the_mean_size": 18.4, "mean_absolute_difference_in_changes_between_members_as_percent_of_their_mean_size": 45.3}, "PBEsol against r²SCAN+rVV10": {"on_each_member's_sign": {"agree": 6, "disagree": 0}, "on_each_pair's_order": {"agree": 12, "disagree": 3}, "mean_difference": -1.77, "mean_absolute_difference_as_percent_of_the_mean_size": 16.9, "mean_absolute_difference_in_changes_between_members_as_percent_of_their_mean_size": 47.5}, "LDA against r²SCAN+rVV10": {"on_each_member's_sign": {"agree": 6, "disagree": 0}, "on_each_pair's_order": {"agree": 14, "disagree": 1}, "mean_difference": -1.47, "mean_absolute_difference_as_percent_of_the_mean_size": 9.2, "mean_absolute_difference_in_changes_between_members_as_percent_of_their_mean_size": 22.5}, "HSE06 against r²SCAN+rVV10": {"on_each_member's_sign": {"agree": 6, "disagree": 0}, "on_each_pair's_order": {"agree": 14, "disagree": 1}, "mean_difference": -4.12, "mean_absolute_difference_as_percent_of_the_mean_size": 25.7, "mean_absolute_difference_in_changes_between_members_as_percent_of_their_mean_size": 46.6}}}, {"quantity": "the wurtzite phase's thickness coupling kt², in %", "methods_and_checks": ["DFT, for one domain at 0 K, from structures that the learned potential PET-MAD proposed. Each functional has its own relaxations. This quantity wasn't checked against measurements in ZnO."], "members": [{"member": "Al", "r²SCAN+rVV10": 21.2, "r²SCAN": 18.2, "PBEsol": 18.1, "LDA": 20.3, "HSE06": 16.1}, {"member": "Ga", "r²SCAN+rVV10": 22.5, "r²SCAN": 19.1, "PBEsol": 18.9, "LDA": 21.5, "HSE06": 16.6}, {"member": "In", "r²SCAN+rVV10": 39.0, "r²SCAN": 34.7, "PBEsol": 32.9, "LDA": 36.0, "HSE06": 32.9}, {"member": "Sc", "r²SCAN+rVV10": 36.7, "r²SCAN": 26.7, "PBEsol": 26.0, "LDA": 30.2, "HSE06": 23.1}, {"member": "Y", "r²SCAN+rVV10": 14.8, "r²SCAN": 13.0, "PBEsol": 12.9, "LDA": 14.8, "HSE06": 11.3}, {"member": "La", "r²SCAN+rVV10": 11.7, "r²SCAN": 14.1, "PBEsol": 14.6, "LDA": 10.9, "HSE06": 8.9}], "agreement": {"margin": 0.15, "all methods": {"on_each_member's_sign": {"agree": 6, "disagree": 0}, "on_each_pair's_order": {"agree": 14, "disagree": 1}}, "r²SCAN against r²SCAN+rVV10": {"on_each_member's_sign": {"agree": 6, "disagree": 0}, "on_each_pair's_order": {"agree": 14, "disagree": 1}, "mean_difference": -3.35, "mean_absolute_difference_as_percent_of_the_mean_size": 17.1, "mean_absolute_difference_in_changes_between_members_as_percent_of_their_mean_size": 34.3}, "PBEsol against r²SCAN+rVV10": {"on_each_member's_sign": {"agree": 6, "disagree": 0}, "on_each_pair's_order": {"agree": 14, "disagree": 1}, "mean_difference": -3.75, "mean_absolute_difference_as_percent_of_the_mean_size": 19.4, "mean_absolute_difference_in_changes_between_members_as_percent_of_their_mean_size": 39.9}, "LDA against r²SCAN+rVV10": {"on_each_member's_sign": {"agree": 6, "disagree": 0}, "on_each_pair's_order": {"agree": 15, "disagree": 0}, "mean_difference": -2.03, "mean_absolute_difference_as_percent_of_the_mean_size": 8.4, "mean_absolute_difference_in_changes_between_members_as_percent_of_their_mean_size": 19.3}, "HSE06 against r²SCAN+rVV10": {"on_each_member's_sign": {"agree": 6, "disagree": 0}, "on_each_pair's_order": {"agree": 15, "disagree": 0}, "mean_difference": -6.17, "mean_absolute_difference_as_percent_of_the_mean_size": 25.4, "mean_absolute_difference_in_changes_between_members_as_percent_of_their_mean_size": 30.8}}}, {"quantity": "the wurtzite phase's C33, in GPa", "methods_and_checks": ["DFT, for one domain at 0 K, from structures that the learned potential PET-MAD proposed. Each functional has its own relaxations. Against measurements, the stiffness of stress-free cells in r²SCAN+rVV10 had errors of −19 to +14% (5 values) in ZnO and its alloys."], "members": [{"member": "Al", "r²SCAN+rVV10": 150.0, "r²SCAN": 156.0, "PBEsol": 148.0, "LDA": 155.0, "HSE06": 160.0}, {"member": "Ga", "r²SCAN+rVV10": 144.0, "r²SCAN": 151.0, "PBEsol": 144.0, "LDA": 150.0, "HSE06": 157.0}, {"member": "In", "r²SCAN+rVV10": 98.0, "r²SCAN": 104.0, "PBEsol": 103.0, "LDA": 107.0, "HSE06": 108.0}, {"member": "Sc", "r²SCAN+rVV10": 97.0, "r²SCAN": 120.0, "PBEsol": 115.0, "LDA": 108.0, "HSE06": 131.0}, {"member": "Y", "r²SCAN+rVV10": 163.0, "r²SCAN": 164.0, "PBEsol": 157.0, "LDA": 168.0, "HSE06": 164.0}, {"member": "La", "r²SCAN+rVV10": 167.0, "r²SCAN": 152.0, "PBEsol": 139.0, "LDA": 173.0, "HSE06": 162.0}], "agreement": {"margin": 1.5, "all methods": {"on_each_member's_sign": {"agree": 6, "disagree": 0}, "on_each_pair's_order": {"agree": 11, "disagree": 3, "too_close_to_tell": 1}}, "r²SCAN against r²SCAN+rVV10": {"on_each_member's_sign": {"agree": 6, "disagree": 0}, "on_each_pair's_order": {"agree": 11, "disagree": 2, "too_close_to_tell": 2}, "mean_difference": 4.67, "mean_absolute_difference_as_percent_of_the_mean_size": 7.1, "mean_absolute_difference_in_changes_between_members_as_percent_of_their_mean_size": 37.7}, "PBEsol against r²SCAN+rVV10": {"on_each_member's_sign": {"agree": 6, "disagree": 0}, "on_each_pair's_order": {"agree": 11, "disagree": 3, "too_close_to_tell": 1}, "mean_difference": -2.17, "mean_absolute_difference_as_percent_of_the_mean_size": 7.2, "mean_absolute_difference_in_changes_between_members_as_percent_of_their_mean_size": 48.1}, "LDA against r²SCAN+rVV10": {"on_each_member's_sign": {"agree": 6, "disagree": 0}, "on_each_pair's_order": {"agree": 14, "disagree": 0, "too_close_to_tell": 1}, "mean_difference": 7.0, "mean_absolute_difference_as_percent_of_the_mean_size": 5.1, "mean_absolute_difference_in_changes_between_members_as_percent_of_their_mean_size": 7.6}, "HSE06 against r²SCAN+rVV10": {"on_each_member's_sign": {"agree": 6, "disagree": 0}, "on_each_pair's_order": {"agree": 13, "disagree": 1, "too_close_to_tell": 1}, "mean_difference": 10.5, "mean_absolute_difference_as_percent_of_the_mean_size": 8.9, "mean_absolute_difference_in_changes_between_members_as_percent_of_their_mean_size": 41.9}}}]}